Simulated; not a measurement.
{"material": "amorphous SiO₂/largely crystalline HfO₂ with an oxide layer of 50% C and 50% Ta", "family": "dipole layers between amorphous silica and largely crystalline hafnia", "design": {"dopant": "Ta", "codopant": "C", "share": 50}, "added_cations_1e14_per_cm2": {"C": 3.63, "Ta": 3.63}, "method": "Learned potentials made this structure. NEP89 quenched the two films, and PET-MAD relaxed them, and then, with every mass set to 25 u, melted the middle of the stack at 5000 K, held it at 3200 K for 4.5 ps, cooled it to 1400 K in 9 ps and then to 100 K, and relaxed it. r²SCAN at 500 eV (PAW, Γ point, dipole correction) then relaxed it for up to 12 steps, towards 0.12 eV/Å. Atoms tagged 0 stayed where the potentials put them, and those tagged 2 moved as one body. The undoped stacks' and crystalline oxides' values were calculated beforehand in the DFT code, with the same PAW files. A threshold shift is the vacuum step of a blank, which is the same stack with a layer of HfO₂, less this stack's. In trials with C alone, no chain of bonds joined the silica to the hafnia in 12 of 16 cells. The shift of such a cell is that of two separate faces with the oxide between them, and not of a bonded gate stack. About half of the carbon was free CO₂.", "check_against_measurements": "This method missed its check: for six elements, differences between mean shifts were 0.32 V off, where 0.25 was allowed and predicting no change gives 0.44. That supports a large change's direction, and not its size. The other quantities are unchecked.", "limits": "There is no silicon channel, gate metal or fixed charge, and the layer was put at the interface by hand. The potentials have no explicit long-range electrostatics. PET-MAD's energies favour large dipoles more than r²SCAN's do, so it probably exaggerates differences between layers. The slab's free faces can set its gap. The melt's height is fixed by an assumed volume for each oxide, which the added thickness mostly repeats.", "note": "This is one small glass. Its step scatters from glass to glass by 0.6 to 1.2 V, depending on the layer, so only the mean of many is a prediction. A state's shares are as the DFT code divides it among the atoms, and another division would give other shares.", "zero_of_the_shifts": "The blank only adds HfO₂ to HfO₂, which should shift nothing, yet its vacuum step lies 0.26 ± 0.05 V from that of the stack with no layer, for an unknown cause. So the zero of these shifts is unsure by about that much, and those from the blank were mostly more negative than the measured ones.", "threshold_shift_of_all_cells_V": {"mean": -0.28, "standard_error": 0.088, "cells": 122, "mean_from_the_stack_with_no_layer": -0.017}, "r2SCAN": {"vacuum_step_hafnia_less_silica_eV": -1.781, "slab_gap_eV": 4.001, "highest_filled_state_shares": {"O": 0.95, "Si": 0.0, "Hf": 0.02, "Ta": 0.01, "C": 0.01}, "lowest_empty_state_shares": {"O": 0.36, "Si": 0.0, "Hf": 0.16, "Ta": 0.48, "C": 0.01}, "threshold_shift_V": 0.754, "largest_force_left_eV_per_angstrom": 0.108, "dopants": {"C": {"effective_coordination_number": 2.25, "oxygen_bond_angstrom": 1.191, "share_of_its_oxygens_on_Si": 0.0, "share_of_its_oxygens_on_Hf": 0.22}, "Ta": {"effective_coordination_number": 5.23, "oxygen_bond_angstrom": 1.95, "share_of_its_oxygens_on_Si": 0.11, "share_of_its_oxygens_on_Hf": 0.67}}, "Si_O_Si_bridges": 47, "oxygens_on_one_Si": 2, "O_O_bonds": 0}, "structure_from_the_learned_potentials": {"cell_angstrom": [10.5, 10.5, 30.0], "elements": "O Si O Si O O O O O O Si O Si O O O O Si O Si O O O Si O O Si O O O O Si Si Si O O Si O Si O O O O O O O Si Si Si O Si O Si Si O Si O O O O Si O Si Si O O O O O O Si O O Hf O O O O O O O Hf O O Hf O O Hf Hf Hf Hf O O O O O Hf O O O O O Hf O Hf Hf Hf O Hf O Hf Hf O O O Hf O Hf Hf O O O O Hf O O O O O O Hf O O Hf O O Hf O O Hf Hf O O O Ta O O O Ta O O O O O O O Ta O C O O C O C Ta O O O C O", "tags": "10001100010110110101101110011001111100011100111000100111100001000000010011211212221112221112221121211221212112211211211221221222211222112112221111111111111111111111111111", "positions_angstrom": [[0.638, 3.302, 10.186], [8.499, 0.38, 6.404], [6.005, 5.307, 7.996], [9.253, 5.872, 6.939], [6.905, 1.927, 12.017], [7.007, 3.665, 9.826], [2.183, 1.842, 8.184], [8.112, 10.235, 7.847], [0.698, 2.908, 6.264], [6.188, 9.0, 9.27], [9.8, 2.844, 7.111], [9.71, 5.494, 10.249], [0.962, 1.97, 9.288], [5.594, 0.103, 7.377], [10.288, 5.064, 14.792], [9.178, 0.824, 11.369], [1.512, 9.627, 7.853], [6.493, 8.432, 10.755], [10.091, 1.973, 8.448], [9.17, 6.96, 9.876], [4.408, 3.958, 9.789], [7.318, 10.379, 5.392], [6.934, 0.929, 9.741], [4.236, 4.374, 11.356], [7.098, 9.67, 11.657], [7.854, 5.862, 6.106], [1.434, 7.113, 6.09], [6.27, 8.091, 19.119], [2.967, 8.139, 9.753], [1.994, 0.681, 5.824], [9.397, 4.352, 7.477], [0.57, 8.151, 12.095], [0.27, 0.652, 11.703], [1.684, 3.262, 12.826], [8.336, 6.772, 15.964], [5.034, 8.005, 11.388], [5.011, 2.874, 6.189], [5.503, 6.865, 5.888], [4.252, 7.87, 5.896], [7.686, 7.317, 10.514], [10.304, 7.362, 13.306], [1.078, 0.713, 10.287], [9.069, 6.907, 8.202], [4.816, 9.271, 5.18], [10.288, 7.915, 10.64], [3.661, 5.88, 11.313], [7.101, 3.445, 11.44], [2.5, 8.381, 8.245], [2.096, 2.129, 6.58], [8.59, 2.023, 6.381], [3.478, 7.48, 11.149], [5.71, 4.23, 5.608], [5.738, 3.947, 8.872], [10.134, 4.229, 11.123], [8.676, 3.767, 11.762], [7.569, 0.669, 11.229], [0.676, 4.463, 12.341], [1.685, 7.072, 7.709], [0.053, 6.23, 5.971], [9.991, 10.393, 6.098], [1.025, 9.971, 6.323], [5.77, 4.264, 12.004], [6.66, 10.376, 8.559], [6.28, 5.552, 6.395], [3.852, 8.416, 7.363], [5.303, 1.534, 5.307], [3.381, 3.003, 6.155], [5.571, 2.79, 7.733], [1.128, 8.597, 5.495], [0.908, 1.841, 12.601], [5.718, 0.02, 5.754], [2.946, 6.941, 5.404], [6.435, 0.173, 19.253], [3.686, 6.756, 17.27], [6.481, 9.244, 23.0], [4.728, 7.931, 21.044], [5.396, 7.635, 16.536], [6.478, 3.998, 23.001], [8.162, 5.315, 21.158], [8.231, 3.672, 24.812], [8.23, 8.923, 24.812], [4.728, 5.112, 23.294], [10.02, 8.202, 19.181], [1.2, 2.657, 20.824], [4.735, 9.424, 19.639], [9.979, 9.246, 22.996], [1.237, 1.229, 24.759], [8.229, 10.36, 23.286], [9.949, 1.516, 20.704], [2.984, 1.561, 20.672], [1.2, 4.072, 19.353], [9.982, 1.271, 22.805], [4.731, 1.229, 24.759], [2.977, 3.999, 23.002], [4.799, 5.372, 20.972], [9.935, 0.184, 19.188], [4.731, 10.359, 23.287], [1.31, 9.609, 17.323], [1.228, 3.669, 24.819], [9.792, 2.949, 19.165], [1.355, 7.955, 20.805], [6.48, 6.522, 22.81], [2.979, 7.775, 24.391], [8.208, 7.924, 20.893], [2.979, 2.522, 24.386], [4.625, 4.158, 19.339], [9.98, 2.525, 24.387], [6.579, 3.332, 19.189], [1.173, 9.468, 19.366], [1.225, 8.922, 24.813], [1.23, 5.11, 23.294], [10.067, 6.834, 20.668], [0.542, 8.646, 15.5], [2.982, 1.276, 22.799], [8.232, 0.186, 21.145], [2.99, 6.774, 20.66], [4.725, 3.67, 24.815], [6.525, 6.784, 20.677], [8.289, 9.399, 19.409], [9.983, 3.994, 23.0], [8.223, 1.232, 24.756], [1.296, 5.408, 21.13], [1.236, 6.482, 24.763], [1.228, 10.362, 23.286], [2.662, 8.294, 16.146], [2.984, 6.525, 22.807], [2.978, 9.25, 23.004], [9.979, 6.521, 22.809], [8.232, 6.481, 24.765], [3.238, 8.044, 18.924], [6.487, 1.598, 20.703], [6.478, 1.272, 22.8], [4.731, 8.919, 24.812], [6.481, 7.773, 24.391], [3.018, 2.964, 19.107], [8.214, 2.744, 20.981], [9.98, 7.778, 24.389], [3.04, 0.089, 19.294], [2.806, 5.507, 19.015], [6.478, 2.524, 24.384], [8.232, 5.111, 23.292], [4.73, 6.479, 24.769], [1.182, 0.156, 21.11], [4.744, 0.165, 21.215], [8.341, 4.167, 19.556], [6.236, 5.15, 14.819], [0.482, 9.738, 12.414], [3.141, 5.326, 16.01], [7.006, 7.195, 17.359], [0.81, 6.381, 16.548], [6.968, 6.782, 13.347], [1.904, 3.4, 14.415], [7.517, 5.942, 18.873], [10.006, 5.36, 19.302], [3.146, 3.415, 12.083], [6.213, 9.656, 14.546], [1.421, 4.599, 15.822], [7.925, 8.794, 17.501], [1.529, 8.84, 16.33], [4.756, 2.644, 20.857], [5.198, 5.622, 18.052], [8.451, 3.009, 16.461], [4.154, 0.186, 14.268], [5.181, 10.165, 14.407], [10.072, 6.884, 15.188], [8.564, 2.07, 15.815], [2.186, 7.807, 12.102], [1.058, 3.66, 17.333], [6.595, 5.966, 14.076], [8.325, 3.971, 17.114]]}, "structure_after_r2SCAN": {"cell_angstrom": [10.5, 10.5, 30.0], "elements": "O Si O Si O O O O O O Si O Si O O O O Si O Si O O O Si O O Si O O O O Si Si Si O O Si O Si O O O O O O O Si Si Si O Si O Si Si O Si O O O O Si O Si Si O O O O O O Si O O Hf O O O O O O O Hf O O Hf O O Hf Hf Hf Hf O O O O O Hf O O O O O Hf O Hf Hf Hf O Hf O Hf Hf O O O Hf O Hf Hf O O O O Hf O O O O O O Hf O O Hf O O Hf O O Hf Hf O O O Ta O O O Ta O O O O O O O Ta O C O O C O C Ta O O O C O", "tags": "10001100010110110101101110011001111100011100111000100111100001000000010011211212221112221112221121211221212112211211211221221222211222112112221111111111111111111111111111", "positions_angstrom": [[0.626, 3.36, 10.161], [8.499, 0.38, 6.404], [6.005, 5.307, 7.996], [9.253, 5.872, 6.939], [6.935, 1.951, 12.016], [7.008, 3.666, 9.826], [2.183, 1.842, 8.184], [8.112, 10.235, 7.847], [0.698, 2.908, 6.264], [6.194, 9.009, 9.279], [9.8, 2.844, 7.111], [9.742, 5.567, 10.272], [0.966, 2.018, 9.281], [5.594, 0.103, 7.377], [10.529, 5.348, 14.805], [9.21, 0.877, 11.379], [1.512, 9.627, 7.853], [6.519, 8.465, 10.765], [10.091, 1.973, 8.448], [9.197, 7.016, 9.867], [4.414, 4.004, 9.786], [7.318, 10.379, 5.392], [6.957, 0.935, 9.738], [4.255, 4.404, 11.353], [7.126, 9.704, 11.663], [7.854, 5.862, 6.106], [1.434, 7.113, 6.09], [6.583, 8.602, 18.966], [2.996, 8.13, 9.742], [1.994, 0.681, 5.824], [9.397, 4.352, 7.477], [0.626, 8.265, 12.034], [0.302, 0.758, 11.727], [1.717, 3.36, 12.836], [8.511, 7.061, 15.895], [5.066, 8.033, 11.399], [5.011, 2.874, 6.189], [5.503, 6.865, 5.888], [4.252, 7.87, 5.896], [7.724, 7.365, 10.524], [10.362, 7.539, 13.276], [1.117, 0.808, 10.321], [9.069, 6.907, 8.202], [4.816, 9.271, 5.18], [10.325, 7.998, 10.6], [3.684, 5.912, 11.351], [7.116, 3.468, 11.438], [2.5, 8.381, 8.245], [2.096, 2.129, 6.58], [8.59, 2.023, 6.381], [3.518, 7.508, 11.148], [5.71, 4.23, 5.608], [5.738, 3.947, 8.872], [10.141, 4.281, 11.117], [8.685, 3.819, 11.756], [7.603, 0.698, 11.221], [0.686, 4.526, 12.331], [1.685, 7.072, 7.709], [0.053, 6.23, 5.971], [9.991, 10.393, 6.098], [1.025, 9.971, 6.323], [5.781, 4.278, 12.006], [6.66, 10.376, 8.559], [6.28, 5.552, 6.395], [3.852, 8.416, 7.363], [5.303, 1.534, 5.307], [3.381, 3.003, 6.155], [5.571, 2.79, 7.733], [1.128, 8.597, 5.495], [0.926, 1.937, 12.66], [5.718, 0.02, 5.754], [2.946, 6.941, 5.404], [6.864, 0.711, 19.097], [3.986, 7.259, 17.078], [6.921, 9.859, 22.857], [5.118, 8.55, 20.926], [5.672, 8.185, 16.36], [6.919, 4.612, 22.858], [8.613, 5.924, 21.038], [8.672, 4.286, 24.669], [8.671, 9.538, 24.67], [5.169, 5.727, 23.152], [10.467, 8.762, 19.023], [1.641, 3.242, 20.705], [5.142, 9.998, 19.478], [10.42, 9.86, 22.854], [1.678, 1.844, 24.617], [8.67, 10.975, 23.144], [10.381, 2.079, 20.564], [3.424, 2.145, 20.53], [1.62, 4.642, 19.243], [10.423, 1.886, 22.662], [5.172, 1.844, 24.616], [3.417, 4.613, 22.859], [5.24, 5.976, 20.797], [10.37, 0.755, 19.024], [5.171, 10.974, 23.144], [1.632, 10.074, 17.13], [1.668, 4.284, 24.677], [10.221, 3.519, 19.075], [1.789, 8.554, 20.653], [6.92, 7.136, 22.667], [3.42, 8.39, 24.248], [8.628, 8.525, 20.697], [3.42, 3.137, 24.244], [5.081, 4.724, 19.192], [10.42, 3.14, 24.245], [7.01, 3.849, 19.056], [1.611, 10.038, 19.196], [1.666, 9.537, 24.671], [1.67, 5.725, 23.151], [10.491, 7.419, 20.519], [0.678, 8.981, 15.465], [3.423, 1.89, 22.656], [8.666, 0.78, 20.983], [3.417, 7.369, 20.504], [5.166, 4.284, 24.672], [6.944, 7.385, 20.556], [8.74, 9.962, 19.195], [10.423, 4.609, 22.858], [8.663, 1.847, 24.614], [1.734, 6.011, 20.982], [1.676, 7.097, 24.62], [1.669, 10.976, 23.143], [2.84, 8.651, 15.94], [3.425, 7.14, 22.664], [3.419, 9.865, 22.862], [10.42, 7.136, 22.667], [8.672, 7.096, 24.622], [3.646, 8.609, 18.748], [6.918, 2.161, 20.547], [6.918, 1.887, 22.658], [5.171, 9.534, 24.67], [6.921, 8.388, 24.249], [3.466, 3.553, 18.998], [8.631, 3.338, 20.888], [10.42, 8.392, 24.246], [3.454, 0.674, 19.134], [3.23, 6.08, 18.857], [6.918, 3.139, 24.242], [8.672, 5.726, 23.149], [5.17, 7.094, 24.626], [1.61, 0.745, 20.956], [5.179, 0.765, 21.053], [8.755, 4.73, 19.464], [6.507, 5.006, 14.91], [0.569, 9.837, 12.391], [3.466, 5.764, 15.851], [7.238, 7.655, 17.25], [1.101, 6.719, 16.47], [7.002, 6.663, 13.36], [2.06, 3.634, 14.387], [7.842, 6.453, 18.8], [10.412, 5.932, 19.172], [3.15, 3.437, 12.039], [7.423, 10.207, 14.612], [1.761, 4.971, 15.74], [8.3, 9.202, 17.379], [1.732, 9.228, 16.179], [5.198, 3.24, 20.73], [5.596, 6.169, 17.813], [8.933, 3.57, 16.326], [5.239, 0.496, 14.518], [6.328, 10.595, 14.566], [10.264, 7.168, 15.16], [9.085, 2.684, 15.61], [2.226, 7.876, 12.084], [1.497, 4.063, 17.276], [6.748, 5.833, 14.13], [8.759, 4.473, 17.05]]}, "run_times": ["melt and quench of 2 cells with the learned potential PET-MAD, 64 runs (170 atoms): 2,721 to 7,234 s each on 4 vCPUs (AMD EPYC, Intel Xeon).", "r²SCAN relaxation, 125 runs (170 atoms): 143 to 1,451 s each on 16 vCPUs (AMD EPYC, Intel Xeon).", "HSE06 single point, 4 runs (170 atoms): 526 to 774 s each on 16 vCPUs (AMD EPYC, Intel Xeon)."]}